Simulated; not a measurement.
{"material": "amorphous Sn₆₉Al₁₉In₁₂ oxide", "family": "amorphous oxide semiconductors", "design": {"base": "Sn", "second": "Al", "second_percent": 19, "third": "In", "third_percent": 12, "fourth": null, "fourth_percent": 0}, "nominal_atomic_percent": {"Al": 6.68, "In": 4.22, "O": 64.85, "Sn": 24.25}, "method": "One cell of this glass, which learned potentials quenched from the melt and DFT then relaxed. One cell's values scatter about the glass's. Springs kept the hot anions from pairing. So fast a quench leaves more disorder than a real glass has, and the composition may really crystallise or unmix. VASP then calculated the cells in r²SCAN+rVV10 at one k-point, without spin. A cell counts as relaxed if no force is over 0.15 eV/Å. A learned potential proposes how the ions follow a strain or a field, and directions in which it slides are pinned. That can leave one cell's modulus a fifth too high. The moduli are Voigt's averages, an upper bound. Neighbours are counted within 1.32 times the cation's usual distance to its three nearest anions, and their means are over the cations. The mean bond length averages each kind of bond's median. The formation energy is from the elements' crystals and molecules, whose runs had their own cutoff and k-meshes, with no correction. The electrons' responses are plain r²SCAN's. ε∞ is from our DFT code, by perturbation theory on a 3×3×3 mesh, with the cells as VASP had relaxed them. The ions' part of κ is VASP's, with Born charges from a finite field at one k-point. The spectrum is VASP's, of independent electrons on a 3×3×3 mesh, with the empty bands raised by HSE06's shift. Tauc's line is fitted where α is 30,000 to 200,000 per cm, and no gap is given where it ends well below the cells' lowest transitions. The index is at 633 nm, from our DFT code's ε∞, with that spectrum's dispersion.", "check_against_measurements": {"summary": "Against measurements on dense films and bulk glasses of oxides and oxynitrides, this method's mean error, and its root-mean-square error in a change, were: density 1% low and 5% (45 cases); Young's modulus 18% low and 21% (29 cases); index 1% high and 3% (34 cases); dielectric constant κ 3% low and 37% (76 cases); Tauc gap 13% low and 23% (31 cases, and 1 with no value). Over amorphous materials of all sorts, they were 1% high and 2% for 50 bond lengths, and 1% high and 13% for 53 coordination numbers. No formation energy or thermal conductivity was compared. Those cases had ε∞ from VASP's finite field at one k-point, so the index and κ with our DFT code's ε∞ haven't been compared with measurements.", "properties": {"density": {"bar": "met", "least_change_taken_as_resolved": "12%"}, "Young's modulus": {"bar": "missed, with an error in a change of 21% (23% among films), against a bar of 11% and 64% for predicting no change", "least_change_taken_as_resolved": "26%"}, "refractive index": {"bar": "missed, with an error in a change of 4.1% among films, against a bar of 3.5% and 19% for predicting no change", "least_change_taken_as_resolved": "7%"}, "dielectric constant κ": {"bar": "missed, with an error in a change of 37% (45% among films), against a bar of 15% and 90% for predicting no change", "least_change_taken_as_resolved": "57%"}, "mean bond length": {"bar": "missed, with an error in a change of 2.7% among films, against a bar of 2% and 22% for predicting no change", "least_change_taken_as_resolved": "4%"}, "mean coordination number": {"bar": "missed, with an error in a change of 13% (15% among films), against a bar of 10% and 69% for predicting no change", "least_change_taken_as_resolved": "17%"}}}, "atoms_in_the_cell": {"Al": 7, "In": 5, "O": 66, "Sn": 24}, "density_g_per_cm3": 6.182, "youngs_modulus_gpa": 169.093, "mean_coordination": 5.667, "mean_bond_length_angstrom": 2.043, "formation_energy_ev_per_atom": -2.032, "static_dielectric_constant": 13.255, "refractive_index": 2.054, "tauc_gap_ev": 2.65, "bulk_modulus_gpa": 146.183, "shear_modulus_gpa": 64.677, "electronic_dielectric_constant": 4.046, "hse06_gap_between_levels_at_gamma_ev": 2.505, "failures": [], "structure_from_the_learned_potential": {"cubic_cell_side_angstrom": 10.791, "positions_angstrom": {"Al": [[5.222, 0.87, 2.474], [5.063, 3.618, 8.355], [6.091, 5.595, 2.648], [10.761, 1.074, 7.79], [0.8, 5.295, 3.842], [5.309, 0.55, 7.248], [3.267, 6.512, 2.913]], "In": [[1.785, 3.989, 6.89], [5.19, 6.149, 10.753], [0.129, 9.871, 4.118], [6.662, 9.062, 1.689], [10.695, 3.145, 9.852]], "O": [[7.947, 5.737, 3.099], [9.516, 6.783, 0.61], [10.71, 7.787, 8.451], [1.607, 0.34, 5.031], [6.958, 8.414, 3.839], [0.974, 9.857, 2.156], [5.689, 3.962, 6.54], [8.261, 3.571, 6.103], [0.734, 2.652, 7.969], [2.636, 2.748, 2.921], [7.185, 6.429, 5.697], [1.021, 8.577, 5.54], [2.798, 9.998, 10.333], [2.58, 5.538, 4.323], [3.275, 3.177, 5.64], [8.869, 10.311, 1.281], [4.944, 3.967, 10.233], [4.866, 1.857, 8.396], [1.159, 7.929, 0.176], [1.119, 10.533, 7.802], [3.547, 7.964, 2.0], [3.566, 4.532, 8.001], [9.582, 1.396, 9.072], [3.257, 1.705, 0.099], [3.568, 0.254, 2.909], [7.764, 6.778, 8.657], [5.275, 10.137, 8.581], [10.487, 1.595, 3.366], [5.493, 2.35, 1.508], [6.781, 0.14, 2.666], [9.787, 1.018, 6.321], [10.533, 4.342, 2.582], [5.228, 7.184, 8.913], [6.432, 9.088, 6.542], [7.322, 9.108, 10.405], [6.832, 4.779, 1.077], [4.916, 6.497, 3.812], [8.132, 2.429, 3.945], [9.646, 5.536, 7.447], [6.772, 0.993, 6.314], [5.165, 1.654, 4.154], [1.483, 6.285, 2.376], [8.985, 4.402, 10.308], [1.667, 6.055, 7.013], [0.579, 3.795, 5.06], [3.833, 0.459, 6.317], [6.838, 1.157, 10.191], [2.71, 8.476, 7.941], [8.923, 10.541, 4.257], [1.871, 3.973, 0.724], [6.178, 7.097, 1.482], [3.174, 6.355, 10.096], [4.953, 10.314, 1.014], [10.36, 6.241, 4.755], [4.207, 5.232, 1.815], [5.789, 4.212, 3.911], [8.422, 2.664, 1.313], [9.81, 8.262, 3.035], [10.328, 9.711, 10.191], [4.528, 6.496, 6.384], [8.229, 9.929, 8.121], [3.817, 8.854, 4.991], [9.183, 8.397, 5.896], [6.841, 3.995, 8.728], [0.177, 1.761, 0.528], [0.54, 5.243, 9.671]], "Sn": [[8.546, 10.747, 9.995], [6.674, 8.553, 8.561], [8.57, 1.021, 2.587], [5.513, 7.887, 5.187], [0.002, 7.13, 6.541], [8.566, 7.238, 4.297], [3.195, 1.475, 4.544], [3.786, 3.34, 1.098], [1.596, 5.969, 0.412], [4.604, 0.539, 10.062], [8.199, 10.253, 6.117], [6.887, 3.094, 10.751], [4.333, 4.88, 5.167], [8.846, 4.873, 1.525], [2.915, 9.715, 1.544], [0.848, 2.658, 2.07], [7.622, 5.159, 7.212], [1.273, 9.153, 9.279], [9.78, 2.632, 5.102], [2.534, 9.691, 6.27], [6.569, 2.73, 5.131], [10.325, 8.716, 1.179], [3.402, 6.57, 8.069], [9.605, 6.291, 9.39]]}}, "structure_relaxed_by_dft": {"cubic_cell_side_angstrom": 10.783, "positions_angstrom": {"Al": [[5.219, 0.872, 2.471], [5.052, 3.615, 8.346], [6.083, 5.59, 2.645], [10.752, 1.077, 7.784], [0.8, 5.282, 3.843], [5.309, 0.55, 7.243], [3.266, 6.498, 2.909]], "In": [[1.777, 3.996, 6.886], [5.189, 6.147, 10.736], [0.124, 9.892, 4.111], [6.654, 9.048, 1.694], [10.688, 3.145, 9.847]], "O": [[7.941, 5.724, 3.101], [9.507, 6.778, 0.613], [10.704, 7.785, 8.445], [1.597, 0.361, 5.036], [6.95, 8.4, 3.831], [0.979, 9.853, 2.152], [5.685, 3.951, 6.543], [8.266, 3.561, 6.109], [0.736, 2.652, 7.963], [2.636, 2.739, 2.915], [7.189, 6.414, 5.69], [1.015, 8.583, 5.527], [2.802, 9.984, 10.319], [2.579, 5.535, 4.33], [3.267, 3.175, 5.637], [8.876, 10.314, 1.281], [4.927, 3.961, 10.221], [4.863, 1.854, 8.393], [1.155, 7.919, 0.178], [1.116, 10.529, 7.799], [3.528, 7.95, 1.988], [3.567, 4.538, 7.984], [9.571, 1.405, 9.066], [3.249, 1.693, 0.102], [3.571, 0.247, 2.919], [7.758, 6.778, 8.65], [5.278, 10.127, 8.573], [10.485, 1.579, 3.366], [5.486, 2.346, 1.498], [6.774, 0.136, 2.665], [9.778, 1.015, 6.318], [10.517, 4.325, 2.583], [5.223, 7.193, 8.908], [6.428, 9.078, 6.536], [7.315, 9.105, 10.404], [6.823, 4.775, 1.075], [4.911, 6.493, 3.809], [8.129, 2.439, 3.935], [9.644, 5.526, 7.44], [6.765, 0.991, 6.304], [5.166, 1.656, 4.149], [1.484, 6.252, 2.375], [8.98, 4.399, 10.296], [1.666, 6.063, 7.008], [0.581, 3.789, 5.051], [3.835, 0.453, 6.312], [6.834, 1.152, 10.188], [2.706, 8.476, 7.934], [8.903, 10.54, 4.255], [1.861, 3.963, 0.715], [6.17, 7.087, 1.477], [3.173, 6.349, 10.084], [4.95, 10.306, 1.017], [10.352, 6.23, 4.751], [4.2, 5.224, 1.816], [5.786, 4.214, 3.913], [8.414, 2.664, 1.307], [9.802, 8.26, 3.033], [10.322, 9.705, 10.182], [4.54, 6.494, 6.388], [8.236, 9.919, 8.116], [3.806, 8.842, 4.993], [9.175, 8.391, 5.895], [6.829, 4.007, 8.733], [0.182, 1.742, 0.519], [0.539, 5.24, 9.664]], "Sn": [[8.545, 10.743, 9.991], [6.677, 8.548, 8.558], [8.556, 1.024, 2.581], [5.508, 7.882, 5.181], [0.002, 7.133, 6.531], [8.563, 7.232, 4.293], [3.195, 1.477, 4.545], [3.776, 3.335, 1.09], [1.599, 5.964, 0.409], [4.602, 0.531, 10.056], [8.191, 10.241, 6.114], [6.883, 3.095, 10.73], [4.328, 4.878, 5.177], [8.839, 4.872, 1.521], [2.917, 9.71, 1.542], [0.845, 2.643, 2.065], [7.622, 5.151, 7.205], [1.273, 9.146, 9.273], [9.778, 2.624, 5.098], [2.524, 9.69, 6.265], [6.567, 2.732, 5.125], [10.319, 8.711, 1.181], [3.4, 6.576, 8.061], [9.6, 6.291, 9.38]]}}, "run_times": ["melt and quench on the learned potential PET-MAD-S 1.6 (102 atoms): 7,027 s on 4 vCPUs (Intel Xeon).", "r²SCAN response to a field in our DFT code, 4 runs (97 to 102 atoms): 25 to 28 s each on one H100."]}